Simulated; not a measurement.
{"series": "Responses to fields and strains: Fluorite oxides with 6 Ce on cation sites, in a cell of 32 formula units, stress-free", "what_changes": "the host", "about": "These values are gathered from the members' own records, and the series may have further members that aren't given here. A pair of members is compared in the methods that have both. The methods disagree on it if two put it in opposite orders, each by more than any stated margin, and it's otherwise too close to tell if one is within that margin. Signs are counted likewise. A percentage is null where the mean size is within the margin. Agreement between methods doesn't show that they're right.", "quantities": [{"quantity": "the polar phase's mean static permittivity", "methods_and_checks": ["DFT, for one domain at 0 K, from structures that the learned potential PET-MAD proposed. Each functional has its own relaxations. Against measurements, the static permittivity of stress-free cells in r²SCAN+rVV10 had errors of −31 to +145% (8 values) in HfO2 and its alloys and −11 to +27% (6 values) in ZrO2 and its alloys."], "members": [{"member": "Hf0.5Zr0.5O2", "r²SCAN+rVV10": 27.5, "r²SCAN": 28.2, "PBEsol": 29.1, "LDA": 27.7, "HSE06": 27.2}, {"member": "HfO2", "r²SCAN+rVV10": 25.2, "r²SCAN": 26.0, "PBEsol": 26.8, "LDA": 25.5, "HSE06": 25.1}, {"member": "ZrO2", "r²SCAN+rVV10": 30.8, "r²SCAN": 31.5, "PBEsol": 32.5, "LDA": 32.1, "HSE06": 30.2}], "agreement": {"margin": 0.3, "all methods": {"on_each_member's_sign": {"agree": 3, "disagree": 0}, "on_each_pair's_order": {"agree": 3, "disagree": 0}}, "r²SCAN against r²SCAN+rVV10": {"on_each_member's_sign": {"agree": 3, "disagree": 0}, "on_each_pair's_order": {"agree": 3, "disagree": 0}, "mean_difference": 0.733, "mean_absolute_difference_as_percent_of_the_mean_size": 2.6, "mean_absolute_difference_in_changes_between_members_as_percent_of_their_mean_size": 1.8}, "PBEsol against r²SCAN+rVV10": {"on_each_member's_sign": {"agree": 3, "disagree": 0}, "on_each_pair's_order": {"agree": 3, "disagree": 0}, "mean_difference": 1.63, "mean_absolute_difference_as_percent_of_the_mean_size": 5.9, "mean_absolute_difference_in_changes_between_members_as_percent_of_their_mean_size": 1.8}, "LDA against r²SCAN+rVV10": {"on_each_member's_sign": {"agree": 3, "disagree": 0}, "on_each_pair's_order": {"agree": 3, "disagree": 0}, "mean_difference": 0.6, "mean_absolute_difference_as_percent_of_the_mean_size": 2.2, "mean_absolute_difference_in_changes_between_members_as_percent_of_their_mean_size": 19.6}, "HSE06 against r²SCAN+rVV10": {"on_each_member's_sign": {"agree": 3, "disagree": 0}, "on_each_pair's_order": {"agree": 3, "disagree": 0}, "mean_difference": -0.333, "mean_absolute_difference_as_percent_of_the_mean_size": 1.2, "mean_absolute_difference_in_changes_between_members_as_percent_of_their_mean_size": 8.9}}}, {"quantity": "the polar phase's e33, in C/m²", "methods_and_checks": ["DFT, for one domain at 0 K, from structures that the learned potential PET-MAD proposed. Each functional has its own relaxations. Signs are for an axis along the polarisation, as counted from the fluorite structure. This quantity wasn't checked against measurements in HfO2 or ZrO2."], "members": [{"member": "Hf0.5Zr0.5O2", "r²SCAN+rVV10": -1.54, "r²SCAN": -1.3, "PBEsol": -1.27, "LDA": -1.37, "HSE06": -1.23}, {"member": "HfO2", "r²SCAN+rVV10": -1.54, "r²SCAN": -1.35, "PBEsol": -1.32, "LDA": -1.4, "HSE06": -1.32}, {"member": "ZrO2", "r²SCAN+rVV10": -1.64, "r²SCAN": -1.34, "PBEsol": -1.27, "LDA": -1.3, "HSE06": -1.17}], "agreement": {"margin": 0.015, "all methods": {"on_each_member's_sign": {"agree": 3, "disagree": 0}, "on_each_pair's_order": {"agree": 0, "disagree": 2, "too_close_to_tell": 1}}, "r²SCAN against r²SCAN+rVV10": {"on_each_member's_sign": {"agree": 3, "disagree": 0}, "on_each_pair's_order": {"agree": 1, "disagree": 0, "too_close_to_tell": 2}, "mean_difference": 0.243, "mean_absolute_difference_as_percent_of_the_mean_size": 15.5, "mean_absolute_difference_in_changes_between_members_as_percent_of_their_mean_size": 110.0}, "PBEsol against r²SCAN+rVV10": {"on_each_member's_sign": {"agree": 3, "disagree": 0}, "on_each_pair's_order": {"agree": 0, "disagree": 1, "too_close_to_tell": 2}, "mean_difference": 0.287, "mean_absolute_difference_as_percent_of_the_mean_size": 18.2, "mean_absolute_difference_in_changes_between_members_as_percent_of_their_mean_size": 150.0}, "LDA against r²SCAN+rVV10": {"on_each_member's_sign": {"agree": 3, "disagree": 0}, "on_each_pair's_order": {"agree": 0, "disagree": 2, "too_close_to_tell": 1}, "mean_difference": 0.217, "mean_absolute_difference_as_percent_of_the_mean_size": 13.8, "mean_absolute_difference_in_changes_between_members_as_percent_of_their_mean_size": 200.0}, "HSE06 against r²SCAN+rVV10": {"on_each_member's_sign": {"agree": 3, "disagree": 0}, "on_each_pair's_order": {"agree": 0, "disagree": 2, "too_close_to_tell": 1}, "mean_difference": 0.333, "mean_absolute_difference_as_percent_of_the_mean_size": 21.2, "mean_absolute_difference_in_changes_between_members_as_percent_of_their_mean_size": 250.0}}}, {"quantity": "the polar phase's d33 with its plane clamped, in pm/V", "methods_and_checks": ["DFT, for one domain at 0 K, from structures that the learned potential PET-MAD proposed. Each functional has its own relaxations. Signs are for an axis along the polarisation, as counted from the fluorite structure. This quantity wasn't checked against measurements in HfO2 or ZrO2."], "members": [{"member": "Hf0.5Zr0.5O2", "r²SCAN+rVV10": -4.09, "r²SCAN": -3.43, "PBEsol": -3.42, "LDA": -3.5, "HSE06": -3.09}, {"member": "HfO2", "r²SCAN+rVV10": -4.03, "r²SCAN": -3.5, "PBEsol": -3.51, "LDA": -3.56, "HSE06": -3.3}, {"member": "ZrO2", "r²SCAN+rVV10": -4.36, "r²SCAN": -3.55, "PBEsol": -3.41, "LDA": -3.29, "HSE06": -2.96}], "agreement": {"margin": 0.05, "all methods": {"on_each_member's_sign": {"agree": 3, "disagree": 0}, "on_each_pair's_order": {"agree": 0, "disagree": 3}}, "r²SCAN against r²SCAN+rVV10": {"on_each_member's_sign": {"agree": 3, "disagree": 0}, "on_each_pair's_order": {"agree": 1, "disagree": 1, "too_close_to_tell": 1}, "mean_difference": 0.667, "mean_absolute_difference_as_percent_of_the_mean_size": 16.0, "mean_absolute_difference_in_changes_between_members_as_percent_of_their_mean_size": 84.8}, "PBEsol against r²SCAN+rVV10": {"on_each_member's_sign": {"agree": 3, "disagree": 0}, "on_each_pair's_order": {"agree": 0, "disagree": 2, "too_close_to_tell": 1}, "mean_difference": 0.713, "mean_absolute_difference_as_percent_of_the_mean_size": 17.1, "mean_absolute_difference_in_changes_between_members_as_percent_of_their_mean_size": 130.3}, "LDA against r²SCAN+rVV10": {"on_each_member's_sign": {"agree": 3, "disagree": 0}, "on_each_pair's_order": {"agree": 0, "disagree": 3}, "mean_difference": 0.71, "mean_absolute_difference_as_percent_of_the_mean_size": 17.1, "mean_absolute_difference_in_changes_between_members_as_percent_of_their_mean_size": 181.8}, "HSE06 against r²SCAN+rVV10": {"on_each_member's_sign": {"agree": 3, "disagree": 0}, "on_each_pair's_order": {"agree": 0, "disagree": 3}, "mean_difference": 1.04, "mean_absolute_difference_as_percent_of_the_mean_size": 25.1, "mean_absolute_difference_in_changes_between_members_as_percent_of_their_mean_size": 203.0}}}, {"quantity": "the tetragonal phase's mean static permittivity", "methods_and_checks": ["DFT, for one domain at 0 K, from structures that the learned potential PET-MAD proposed. Each functional has its own relaxations. Against measurements, the static permittivity of stress-free cells in r²SCAN+rVV10 had errors of −31 to +145% (8 values) in HfO2 and its alloys and −11 to +27% (6 values) in ZrO2 and its alloys."], "members": [{"member": "Hf0.5Zr0.5O2", "note": "In every method the tetragonal cell has distorted with the cell's own period, and only 31 to 42% of the Hf and Zr that could have eight bonds keep them. That can halve its permittivity.", "r²SCAN+rVV10": 33.1, "r²SCAN": 33.2, "PBEsol": 35.7, "LDA": 33.2, "HSE06": 32.8}, {"member": "HfO2", "note": "In every method the tetragonal cell has distorted with the cell's own period, and only 23 to 27% of the Hf and Zr that could have eight bonds keep them. That can halve its permittivity.", "r²SCAN+rVV10": 28.9, "r²SCAN": 29.6, "PBEsol": 30.6, "LDA": 29.3, "HSE06": 28.9}, {"member": "ZrO2", "r²SCAN+rVV10": 45.0, "r²SCAN": 51.7, "PBEsol": 46.4, "LDA": 37.0, "HSE06": 49.7}], "agreement": {"margin": 0.4, "all methods": {"on_each_member's_sign": {"agree": 3, "disagree": 0}, "on_each_pair's_order": {"agree": 3, "disagree": 0}}, "r²SCAN against r²SCAN+rVV10": {"on_each_member's_sign": {"agree": 3, "disagree": 0}, "on_each_pair's_order": {"agree": 3, "disagree": 0}, "mean_difference": 2.5, "mean_absolute_difference_as_percent_of_the_mean_size": 7.0, "mean_absolute_difference_in_changes_between_members_as_percent_of_their_mean_size": 41.0}, "PBEsol against r²SCAN+rVV10": {"on_each_member's_sign": {"agree": 3, "disagree": 0}, "on_each_pair's_order": {"agree": 3, "disagree": 0}, "mean_difference": 1.9, "mean_absolute_difference_as_percent_of_the_mean_size": 5.3, "mean_absolute_difference_in_changes_between_members_as_percent_of_their_mean_size": 7.5}, "LDA against r²SCAN+rVV10": {"on_each_member's_sign": {"agree": 3, "disagree": 0}, "on_each_pair's_order": {"agree": 3, "disagree": 0}, "mean_difference": -2.5, "mean_absolute_difference_as_percent_of_the_mean_size": 7.9, "mean_absolute_difference_in_changes_between_members_as_percent_of_their_mean_size": 52.2}, "HSE06 against r²SCAN+rVV10": {"on_each_member's_sign": {"agree": 3, "disagree": 0}, "on_each_pair's_order": {"agree": 3, "disagree": 0}, "mean_difference": 1.47, "mean_absolute_difference_as_percent_of_the_mean_size": 4.7, "mean_absolute_difference_in_changes_between_members_as_percent_of_their_mean_size": 31.1}}}]}